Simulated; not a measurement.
{"compound": "Ti(C10H24N2P)2(NMe2)2", "formula": "C24H60N6P2Ti", "g_per_mol": 542.6, "ligands_with_charges_guessed_from_their_bond_lengths": {"C10H24N2P": "CN(C)P(=[N-])(C(C)(C)C)C(C)(C)C, bound by 1 N", "NMe2": "C[N-]C, bound by 1 N"}, "crystal": "The start is a measured structure (at 298 K, Alhomaidan et al., 2009, doi:10.1039/b816184d; COD 7000707). As it's used here, it's in P2_1/c and is made of molecules, with 4 C24H60N6P2Ti in a primitive cell.", "method": "Plane-wave PAW DFT in VASP 6.6.1, at 520 eV, without spin–orbit coupling. rev-vdW-DF2 relaxed the crystal, with its cell and in its starting symmetry unless a mode at Γ proved clearly unstable, and the free molecule. r²SCAN-D4, r²SCAN+rVV10 and, in all but the dearest crystals, PBE0-D4 are single points on those structures. The compound is taken to stay this crystal and to evaporate whole: melting, other crystal forms, the loss of a ligand and decomposition weren't calculated, so a value doesn't show that it can be sublimed. Each molecule is in a cube that keeps it over 9 Å from its images, with a dipole correction. The crystal's k-mesh is 2×1×1 for its energies, in a primitive cell of 13.6×15.9×16.0 Å, and repeats over at least 10.5 Å for its relaxation. PBE0's exact exchange is cut off at 7 Å in both phases. No larger or smaller molecule was tried in the vapour. Its vibrations weren't calculated, so it has no vapour pressure, and the crystal's stability is untested.", "known_errors": ["In a check against measurements, rev-vdW-DF2 met our marks for enthalpies and temperatures, but missed our mark for changes between like compounds. They're mostly halides, carbonyls, cyclopentadienyls and β-diketonates, with no amide or alkoxide. Some vibrations, single points and gases' shapes were redone after its first scores.", "On 69 measured crystals the enthalpy's mean error was 13% in rev-vdW-DF2, 13% in r²SCAN-D4, 19% in r²SCAN+rVV10 and 11% in PBE0-D4, with biases of +8%, +3%, +17% and +3%. Part of that is the measurements', as two of one compound differ by 13% on average, in the 39 that have several. In rev-vdW-DF2 the change between 92 like pairs was off by 14 kJ/mol (81% of its mean size), with the right sign in 40 of the 53 changes of 10 kJ/mol or more.", "On 29, the kelvins at which a measured pressure is reached were off by 8%, 12%, 8% and 12%, in that order of methods, and the pressures by a mean 1.0, 1.6, 1.0 and 1.7 powers of ten. For the 16 metal-organics, hypothetical packings included, log10 of the calculated pressure over the measured one averaged +1.2, +1.9, +0.1 and +2.4, and 9 M(acac)3's entropies of sublimation were 12 to 20% too high, which r²SCAN+rVV10's high enthalpies offset.", "Hypothetical packings were off by 24% in 25 enthalpies and 15% in 6 temperatures, in rev-vdW-DF2. The worst temperature, ZrBr4's, was off by -44%.", "A second DFT program, our DFT code, repeated 44 early crystals' static energies on the same structures. It differed by a mean 1.5% in r²SCAN+rVV10, but was always lower in rev-vdW-DF2: by 4 to 7% for compounds with carbon, and by up to 18% for halides.", "In small crystals, 680 eV (six tested) or finer grids (five) moved the static energies by 0.6% at most. Another 3 Å on the least vacuum and the mesh's least repeat (eleven) moved them by up to 0.3%, or 2% in SbI3. A larger cell for the vibrations moved six crystals' entropies by up to 1.6%, and their lowest optical modes by up to 7%, but in 39 whose first cell had forces of over 0.04 eV/Å it moved the entropy by up to 6%, and in 17 of those a low mode by 10 to 58%. ", "For a random 30 early molecules of over 35 atoms, a longer search of the gas's shapes, from another seed, gained at most 0.6 kJ/mol (0.3% of the static energy). "], "spin": {"net_unpaired_electrons": "0", "about": "No other spin of the crystal's own molecule was calculated."}, "sublimation": [{"change": "Ti(C10H24N2P)2(NMe2)2, crystal → Ti(C10H24N2P)2(NMe2)2, gas", "static_energy_kJ_per_mol": {"rev-vdW-DF2": 151.1, "r²SCAN-D4": 130.7, "r²SCAN+rVV10": 154.3, "PBE0-D4": 121.4, "range": "32.9 kJ/mol, 24% of their mean size"}, "enthalpy_at_298_K_kJ_per_mol_guessed_as_2RT_less": {"rev-vdW-DF2": 146.1, "r²SCAN-D4": 125.7, "r²SCAN+rVV10": 149.3, "PBE0-D4": 116.5, "range": "32.8 kJ/mol, 24% of their mean size"}}], "parts_of_the_first_static_energy_kJ_per_mol": {"parting_the_rigid_molecules_in_rev-vdW-DF2": 158.5, "their_relaxing_in_the_gas_in_rev-vdW-DF2": -7.4, "the_D4_term_of_r²SCAN-D4": 99.5, "the_D4_term_of_PBE0-D4": 147.4}, "in_rev-vdW-DF2": {"mean_bonds_Å": {"measured": {"Ti–N": 1.89}, "relaxed_crystal": {"Ti–N": 1.907}, "gas": {"Ti–N": 1.908}}, "crystal": {"density_g_per_cm3": 1.127, "short_contacts_between_molecules_Å": {"H···H": 2.16, "C···H": 2.84, "C···C": 3.52}, "space_group": "P2_1/c", "hall_symbol": "-P 2ybc", "cell_Å_and_degrees": [13.591, 15.91, 16.02, 90.0, 112.637, 90.0], "fractional_sites": "Ti 0.2076 0.7091 0.6983; P 0.3834 0.8635 0.7172; P 0.9485 0.7665 0.6239; N 0.2970 0.7928 0.6860; N 0.0697 0.7470 0.6739; N 0.3461 0.9443 0.6431; N 0.8735 0.6961 0.6542; N 0.2122 0.6155 0.6212; N 0.2564 0.6622 0.8201; C 0.2339 0.9555 0.5869; C 0.4132 0.0134 0.6383; C 0.7586 0.6863 0.6097; C 0.9244 0.6209 0.7045; C 0.2436 0.6167 0.5447; C 0.1618 0.5370 0.6276; C 0.3509 0.6104 0.8549; C 0.2123 0.6803 0.8873; C 0.5232 0.7302 0.7483; C 0.6159 0.8690 0.7747; C 0.5020 0.8219 0.6165; C 0.2845 0.9281 0.8221; C 0.4459 0.8414 0.9056; C 0.4641 0.9894 0.8555; C 0.9951 0.8012 0.4713; C 0.9100 0.6642 0.4787; C 0.8003 0.7967 0.4390; C 0.9726 0.8693 0.7652; C 0.9695 0.9412 0.6256; C 0.7990 0.8909 0.6366; C 0.5137 0.8223 0.7159; C 0.3989 0.9077 0.8309; C 0.9091 0.7590 0.4974; C 0.9176 0.8716 0.6614; H 0.2249 0.9696 0.5168; H 0.1982 0.0081 0.6111; H 0.1905 0.8973 0.5870; H 0.3856 0.0741 0.6553; H 0.4959 0.0044 0.6852; H 0.4124 0.0192 0.5690; H 0.7236 0.6748 0.6608; H 0.7366 0.6317 0.5627; H 0.7206 0.7426 0.5714; H 0.9077 0.5647 0.6600; H 0.8933 0.6082 0.7578; H 0.0110 0.6305 0.7360; H 0.2988 0.5637 0.5477; H 0.2844 0.6760 0.5427; H 0.1742 0.6101 0.4790; H 0.2159 0.4826 0.6347; H 0.0882 0.5240 0.5669; H 0.1400 0.5374 0.6872; H 0.3367 0.5509 0.8852; H 0.4191 0.6422 0.9089; H 0.3769 0.5937 0.7998; H 0.1839 0.6222 0.9097; H 0.1442 0.7235 0.8595; H 0.2716 0.7095 0.9493; H 0.5960 0.7029 0.7442; H 0.4538 0.6930 0.7058; H 0.5302 0.7248 0.8189; H 0.6849 0.8365 0.7690; H 0.6286 0.8686 0.8468; H 0.6186 0.9345 0.7537; H 0.5676 0.7846 0.6106; H 0.5055 0.8854 0.5905; H 0.4262 0.7927 0.5727; H 0.2875 0.9546 0.8868; H 0.2340 0.8716 0.8066; H 0.2464 0.9751 0.7688; H 0.4413 0.8647 0.9689; H 0.5304 0.8279 0.9198; H 0.4001 0.7824 0.8870; H 0.4655 0.0122 0.9211; H 0.5474 0.9818 0.8627; H 0.4275 0.0394 0.8056; H 0.9772 0.7884 0.3991; H 0.9973 0.8699 0.4798; H 0.0749 0.7761 0.5112; H 0.8929 0.6544 0.4063; H 0.8493 0.6295 0.4946; H 0.9888 0.6370 0.5180; H 0.7877 0.7885 0.3670; H 0.7965 0.8644 0.4507; H 0.7331 0.7657 0.4486; H 0.9575 0.9290 0.7933; H 0.9409 0.8176 0.7933; H 0.0591 0.8604 0.7873; H 0.9624 0.0016 0.6567; H 0.9306 0.9490 0.5518; H 0.0547 0.9280 0.6433; H 0.7921 0.9540 0.6625; H 0.7628 0.8462 0.6688; H 0.7518 0.8911 0.5632"}, "gas": {"Ti(C10H24N2P)2(NMe2)2": {"search": "The learned potential OrbMol-v2 relaxed 48 shaken starts, with any groups turned, and no other isomer tried. DFT relaxed the shape that it has in the crystal's start, and the potential's lowest. The second ended lower, by 1.7 kJ/mol.", "ligand_atoms_at_bonding_distance": "Ti has 4 N", "dipole_D": 3.15, "structure_Å": "Ti 0.157 -0.786 -1.028; P -1.893 1.859 -1.114; P 1.780 -1.292 1.857; N -1.211 0.476 -0.872; N 1.272 -0.783 0.470; N -2.864 1.818 -2.508; N 2.993 -2.464 1.662; N -0.727 -2.488 -1.366; N 1.327 -0.514 -2.561; C -2.810 0.657 -3.387; C -3.469 2.976 -3.144; C 3.277 -2.992 0.333; C 3.534 -3.297 2.723; C -2.120 -2.798 -1.120; C 0.018 -3.646 -1.818; C 0.859 -0.736 -3.914; C 2.678 0.007 -2.531; C 0.540 2.996 -0.310; C -1.064 4.660 -1.255; C 0.010 2.934 -2.746; C -3.885 0.924 0.477; C -2.272 2.489 1.580; C -4.073 3.374 0.062; C -0.901 -1.192 2.671; C 0.086 -3.414 2.119; C 0.595 -2.311 4.327; C 3.547 0.766 1.734; C 1.543 1.153 3.184; C 3.452 -0.270 3.998; C -0.578 3.206 -1.348; C -3.080 2.226 0.299; C 0.352 -2.073 2.830; C 2.610 0.125 2.776; H -3.834 0.375 -3.693; H -2.346 -0.185 -2.859; H -2.224 0.870 -4.305; H -4.509 2.745 -3.444; H -3.501 3.837 -2.470; H -2.919 3.274 -4.060; H 2.851 -4.008 0.200; H 4.371 -3.057 0.184; H 2.849 -2.327 -0.427; H 4.633 -3.368 2.628; H 3.131 -4.331 2.678; H 3.311 -2.887 3.713; H -2.615 -3.196 -2.033; H -2.660 -1.896 -0.800; H -2.242 -3.574 -0.331; H -0.428 -4.080 -2.740; H 0.036 -4.460 -1.059; H 1.060 -3.373 -2.046; H 1.530 -1.429 -4.467; H 0.815 0.206 -4.506; H -0.150 -1.179 -3.908; H 2.760 0.988 -3.053; H 3.391 -0.680 -3.038; H 3.011 0.144 -1.492; H 0.891 1.954 -0.296; H 0.221 3.263 0.708; H 1.391 3.649 -0.574; H -0.203 5.329 -1.427; H -1.467 4.900 -0.260; H -1.821 4.911 -2.011; H 0.872 3.604 -2.908; H -0.719 3.124 -3.549; H 0.363 1.894 -2.824; H -4.619 1.067 1.289; H -3.227 0.083 0.734; H -4.435 0.666 -0.442; H -2.953 2.467 2.448; H -1.784 3.475 1.568; H -1.503 1.715 1.728; H -4.688 3.498 0.970; H -3.582 4.338 -0.134; H -4.759 3.150 -0.767; H -1.772 -1.745 3.066; H -0.824 -0.250 3.234; H -1.093 -0.944 1.617; H -0.818 -3.876 2.552; H 0.919 -4.123 2.241; H -0.091 -3.255 1.043; H -0.307 -2.782 4.758; H 0.761 -1.372 4.875; H 1.437 -2.988 4.526; H 4.084 1.606 2.208; H 4.294 0.043 1.370; H 2.982 1.145 0.872; H 2.043 2.084 3.505; H 0.929 0.801 4.027; H 0.881 1.394 2.339; H 3.858 0.649 4.455; H 4.309 -0.897 3.713; H 2.873 -0.791 4.774"}}}, "run_times": ["r²SCAN single point on a molecule, to choose its spin, in VASP (93 atoms): 112 s on 32 vCPUs (AMD EPYC).", "rev-vdW-DF2 relaxation of a crystal and its cell in VASP (372 atoms): 5,202 s on 32 vCPUs (AMD EPYC).", "single points on a crystal, up to r²SCAN+rVV10, in VASP (372 atoms): 1,858 s on 32 vCPUs (AMD EPYC).", "single points on a crystal, up to PBE0, in VASP (372 atoms): 7,137 s on 32 vCPUs (AMD EPYC).", "rev-vdW-DF2 single point on a molecule in its crystal's shape, in VASP (93 atoms): 259 s on 32 vCPUs (AMD EPYC).", "a search of a molecule's shapes, with the learned potential OrbMol-v2 (93 atoms): 606 s on 8 vCPUs (AMD EPYC).", "rev-vdW-DF2 relaxation of a molecule in VASP, 2 runs (93 atoms): 644 to 1,012 s each on 32 vCPUs (AMD EPYC).", "single points on a molecule, up to r²SCAN+rVV10, in VASP (93 atoms): 904 s on 32 vCPUs (AMD EPYC).", "single points on a molecule, up to PBE0, in VASP (93 atoms): 1,438 s on 32 vCPUs (AMD EPYC)."]}